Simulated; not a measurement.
{"formula": "Ag4TiSe4", "space_group": "I-42m", "property": "electric field gradients and quadrupole couplings", "method": {"name": "r²SCAN+rVV10", "program": "dft", "known_error": "In our tests on 74 crystals, 83 quadrupole couplings of various elements lay typically 10% from the measured ones, and within 25% four times in five, though small ones can be far off."}, "notes": ["The gradients are for atoms at rest. Vzz is the tensor's principal value of largest size. A coupling is the size of eQVzz/h, for the isotope's tabulated quadrupole moment Q (Stone, IAEA, INDC(NDS)-0833, 2021). A site's number counts its element's sites in the structure's order.", "The remaining notes are on the crystal's structure and ground state.", "r²SCAN+rVV10 puts Cu's and Ag's filled d levels too high, so such a compound's gap is typically 0.6 to 1.1 eV too narrow, and can close."], "structure": {"cell": {"a": 6.206, "c": 11.346}, "sites": [["Ag", "4c", 0, 0.5, 0], ["Ag", "4e", 0, 0, 0.2792], ["Ti", "2a", 0, 0, 0], ["Se", "8i", 0.226, 0.226, 0.1256]], "relaxed_in": "r²SCAN+rVV10", "starting_structure": "a calculated one, made by putting other elements into a structure from the Materials Project or the Crystallography Open Database and relaxing it with the learned potential PET-OMat"}, "values": {"sites": {"Ag1": {"Vzz_1e21_V_per_m2": -4.04, "asymmetry": 0.13}, "Ag2": {"Vzz_1e21_V_per_m2": -1.23, "asymmetry": 0.11}, "Ti": {"Vzz_1e21_V_per_m2": 0.8, "asymmetry": 0.0, "Vzz_axis": "along c", "isotope": "49Ti", "quadrupole_coupling_size_MHz": 4.8, "highest_NQR_line_MHz": 1.03}, "Se": {"Vzz_1e21_V_per_m2": -1.91, "asymmetry": 0.44}}}, "ground_state": {"method": "r²SCAN+rVV10", "program": "dft", "energy_above_hull_meV_per_atom": 61, "magnetic_order": "none"}, "run_times": {"this_property": ["r²SCAN+rVV10 single point with electric field gradients (9 atoms, 200 k-points): 26 s on 4 vCPUs (AMD EPYC)."]}}